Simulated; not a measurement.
{"formula": "Li4CrSnO6", "space_group": "C2", "property": "effective masses", "method": {"name": "r²SCAN+U without spin–orbit coupling or phonons, as the bare bands' conductivity masses, averaged over each edge's carriers at 300 K", "program": "The DFT code and BoltzTraP2 26.3.1"}, "notes": ["A carrier's mass is the harmonic mean over directions.", "The distance to the next band is the least at one k-point, among the states within 0.1 eV of the edge.", "A density-of-states mass is that of one band with both spins which would hold as many carriers.", "The moments are held in their order, which a real crystal may have lost at 300 K. Another order, even of nearly the same energy, can halve or double a heavy mass.", "These masses can depend strongly on the U, and with the same U two codes differed by a quarter in one of our tests. Real carriers in such a crystal may hop as small polarons, which are left out.", "Coordinates of k are in the reciprocal axes of the conventional cell.", "The remaining notes are on the crystal's structure and ground state.", "r²SCAN+U can choose the wrong magnetic order, or give one to a crystal that really has none."], "caution": "Some of these results are doubtful; see the notes after them.", "structure": {"cell": {"a": 5.162, "b": 8.905, "c": 5.115, "beta": 109.36}, "sites": [["Li", "2a", 0, 0, 0], ["Li", "2a", 0, 0.3014, 0], ["Li", "2a", 0, 0.6835, 0], ["Li", "2b", 0, 0.8246, 0.5], ["Cr", "2b", 0, 0.1576, 0.5], ["Sn", "2b", 0, 0.4971, 0.5], ["O", "4c", 0.2188, 0.3231, 0.73], ["O", "4c", 0.2343, 0.0184, 0.729], ["O", "4c", 0.2403, 0.1572, 0.2686]], "relaxed_in": "r²SCAN+U (U = 1 eV on Cr)", "starting_structure": "a calculated one from the Open Quantum Materials Database"}, "values": {"electron_mass_mₑ": 12, "electron_masses_by_direction_mₑ": {"along [101]": 5.7, "along b": 26, "along [10−1]": 37}, "electron_density_of_states_mass_mₑ": 8.3, "effective_density_of_conduction_states_at_300_K_per_cm3": 6e+20, "conduction_bottom_at": "zone-boundary point k = (0, 1, 0)", "distance_to_the_next_conduction_band_of_its_spin_eV": 2.36, "distance_to_the_conduction_bottom_of_the_other_spin_eV": 1.51, "hole_mass_mₑ": 3.3, "hole_masses_by_direction_mₑ": {"at 6° from the normal to the bc plane": 1.9, "at 6° from c": 3.4, "along b": 16}, "hole_density_of_states_mass_mₑ": 4.6, "effective_density_of_valence_states_at_300_K_per_cm3": 2.5e+20, "valence_top_at": "near k = (0.53, 0.06, −0.6)", "distance_to_the_next_valence_band_of_its_spin_eV": 0.14, "distance_to_the_valence_top_of_the_other_spin_eV": 0.74}, "ground_state": {"method": "r²SCAN+U", "program": "dft", "energy_above_hull_meV_per_atom": 36, "magnetic_order": "ferromagnetic", "kind_of_order_is_decided_in_this_method": false}, "notes_on_the_results": {"notes": ["The gap of these bands, 0.92 eV, is well under HSE06's, 2.55, but HSE06 can overstate the gaps of such compounds, so either may be the nearer.", "The remaining notes are on the crystal's structure and ground state.", "The magnetic order is undecided, since the lowest states are too close to rank with confidence.", "The gap depends on the order: in r²SCAN+U and on the same k-points, another state, with opposed spins and no net moment, has a gap that is 0.20 eV wider.", "In our tests on oxides of tetravalent or pentavalent Cr, so narrow a gap in r²SCAN with a U was typically a quarter of HSE06's. So it may be several times too narrow, though the only one that we could set against measurement was too wide."], "on_the_method": {"known_error": "We have no test on magnets or on bands as narrow as its electrons' and holes', whose masses depend strongly on the functional and the U, and whose real carriers often hop as small polarons."}}, "run_times": {"this_property": ["r²SCAN+U single point with band energies, 5 runs (12 atoms, 8×8×8 k-mesh, spin-polarised): from 13 s (bands at 150 k-points) to 52 s (bands at 320 k-points) on 16 vCPUs, summing to 2.7 min.", "BoltzTraP2, band interpolation and Boltzmann transport (12 atoms, 3 bands, 396 irreducible k-points): 5 s on 4 vCPUs (AMD EPYC).", "Together these used 43 vCPU-minutes."]}}